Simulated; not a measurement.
{"formula": "MgBeTe2", "space_group": "P-4m2", "property": "refractive index and optical absorption", "method": {"name": "r²SCAN with spin–orbit coupling, by independent particles, with the shift that would give HSE06's gap without the coupling, and without excitons, local fields or phonons", "program": "dft", "known_error": "In our tests it missed 15 measured gaps of compounds of Tl, Pb or Bi by 0.4 eV on average, mostly too low, and eight refractive indices were 4% too high."}, "notes": ["Each transition is smeared by 0.1 eV, which limits how well an onset is placed.", "The onsets share the error of HSE06's gap. In our tests on 150 semiconductors to which it gave 1 to 4 eV, HSE06 missed the measured gap by 0.3 eV on average, and was up to about 1 eV too narrow in ionic ones.", "The remaining notes are on the crystal's structure and ground state.", "The gap in r²SCAN+rVV10 is typically 20 to 30% too narrow, by our tests.", "With spin–orbit coupling a gap in r²SCAN+rVV10 is usually too narrow, so it needn't be nearer the real one than the gap without."], "structure": {"cell": {"a": 4.203, "c": 6.247}, "sites": [["Mg", "1a", 0, 0, 0], ["Be", "1c", 0.5, 0.5, 0.5], ["Te", "2g", 0, 0.5, 0.2847]], "relaxed_in": "r²SCAN+rVV10", "starting_structure": "a calculated one from the Alexandria database"}, "values": {"refractive_index_at_long_wavelengths": 2.45, "electronic_permittivity": 5.98, "refractive_index_at_589_nm": 2.6, "refractive_index_at_589_nm_by_polarisation": {"across c": 2.59, "along c": 2.61}, "birefringence_at_long_wavelengths": 0.013, "birefringence_at_589_nm": 0.014, "abbe_number": null, "onset_of_direct_absorption_at_1_per_μm_eV": 3.13, "onset_above_band_gap_eV": 0.47, "onset_of_direct_absorption_at_10_per_μm_eV": 4.14, "direct_absorption_at_589_nm_per_μm": 0, "efficiency_of_an_ideal_solar_cell_0.5_μm_thick_by_direct_absorption_percent": 3.7}, "ground_state": {"method": "r²SCAN+rVV10", "program": "dft", "energy_above_hull_meV_per_atom": 69, "magnetic_order": "none"}, "notes_on_the_results": {"notes": ["Every transition is moved up by 0.32 eV, which without the coupling would make the least direct gap 2.93 eV, as in HSE06. The coupling narrows r²SCAN's least direct gap by 0.27 eV, to 2.34 eV, which the shift makes 2.66 eV. It narrows r²SCAN's band gap by 0.27 eV, and the same change turns the 2.93 eV in HSE06 into 2.66 eV.", "Direct absorption that is under 1 per μm, but can still matter in a thick piece, begins at the least direct gap of 2.66 eV.", "Some polarisation reaches 1 per μm at 3.07 eV, and at 3.26 eV all of them do, a spread of 0.18 eV. By axis, it is first reached at 3.07 eV across c and 3.26 eV along c.", "Up to 10 eV, the mean ε₂, smoothed, has a peak of 18 at 5.4 eV.", "The mean index rises by 0.1262 from 656 to 486 nm, for an Abbe number of 12.7, which doesn't count, since the crystal absorbs at or near those wavelengths.", "Sunlight (AM1.5G) offers 4.4 mA/cm² above the band gap of 2.66 eV, of which a film 500 nm thick on a mirror, with no reflection at its front, absorbs 1.7. With only the radiative loss of a perfect absorber with that gap, a film's efficiency would be 3.7%.", "Without the coupling, by the same functional and shift, absorption would reach 1 per μm at 3.33 eV, which is 0.40 eV above its band gap of 2.93 eV; the spread between polarisations would be 0.27 eV; the index at 589 nm would be 2.59; the Abbe number would be 13.3; a film's efficiency would be 2.4%."]}, "run_times": {"this_property": ["r²SCAN single point, 2 runs (4 atoms): 8 s (96 k-points) and 12 s (384 k-points) on 4 vCPUs (AMD EPYC).", "r²SCAN single point with band energies, 2 runs (4 atoms, 96 k-points): 6 s (bands at 23 k-points) and 13 s (bands at 78 k-points) on 4 vCPUs (AMD EPYC).", "HSE06 single point with band energies (4 atoms, 108 k-points, bands at 3 k-points): 16 s on 16 vCPUs (AMD EPYC).", "r²SCAN+SOC single point with band energies (4 atoms, 96 k-points, with a search for the band edges over many further k-points): 5 s on 16 vCPUs (AMD EPYC).", "r²SCAN+SOC single point with independent-particle optics (4 atoms, 245 k-points, 52,920-point k-mesh for the optics, 42 empty bands): 13 min on 32 vCPUs (AMD EPYC).", "r²SCAN single point with independent-particle optics (4 atoms, 245 k-points, 52,920-point k-mesh for the optics, 21 empty bands): 3.5 min on 16 vCPUs (AMD EPYC).", "r²SCAN single point with independent-particle optics (4 atoms, 150 k-points, 21 empty bands): 20 s on 4 vCPUs (AMD EPYC).", "Together these used 7.9 vCPU-hours."]}}